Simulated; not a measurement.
{"formula": "Zn7Sb2O12", "space_group": "C2/c", "property": "electric field gradients and quadrupole couplings", "method": {"name": "r²SCAN", "program": "dft", "known_error": "In our tests on 74 crystals, 83 quadrupole couplings of various elements lay typically 10% from the measured ones, and within 25% four times in five, though small ones can be far off."}, "notes": ["The gradients are for atoms at rest. Vzz is the tensor's principal value of largest size. A coupling is the size of eQVzz/h, for the isotope's tabulated quadrupole moment Q (Stone, IAEA, INDC(NDS)-0833, 2021). A site's number counts its element's sites in the structure's order.", "Spin–orbit coupling is left out, which can move the gradients at and beside Sb. In our tests it moved some heavy elements' by next to nothing, and Bi's in Bi₂Se₃ by over half.", "The remaining notes are on the crystal's structure and ground state.", "The gap of an oxide of Zn, Cd, In or tetravalent Sn in r²SCAN is often half the real one."], "caution": "Some of these results are doubtful; see the notes after them.", "structure": {"cell": {"a": 8.597, "b": 8.646, "c": 13.388, "beta": 106.89}, "sites": [["Zn", "4a", 0, 0, 0], ["Zn", "4c", 0.25, 0.25, 0], ["Zn", "4e", 0, 0.8556, 0.25], ["Zn", "8f", 0.0758, 0.2365, 0.1612], ["Zn", "8f", 0.155, 0.3562, 0.5769], ["Sb", "8f", 0.1717, 0.4934, 0.3355], ["O", "8f", 0.0183, 0.2301, 0.006], ["O", "8f", 0.073, 0.4946, 0.1754], ["O", "8f", 0.1027, -0.0031, 0.1714], ["O", "8f", 0.1586, 0.265, 0.3273], ["O", "8f", 0.1747, 0.2783, 0.8352], ["O", "8f", 0.2404, 0.4971, 0.4889]], "relaxed_in": "r²SCAN", "starting_structure": "a calculated one from the Materials Project"}, "values": {"sites": {"Zn1": {"Vzz_1e21_V_per_m2": -8.66, "asymmetry": 0.33, "isotope": "67Zn", "quadrupole_coupling_size_MHz": 25.5, "highest_NQR_line_MHz": 7.51}, "Zn2": {"Vzz_1e21_V_per_m2": -6.44, "asymmetry": 0.71, "isotope": "67Zn", "quadrupole_coupling_size_MHz": 19.0, "highest_NQR_line_MHz": 5.27}, "Zn3": {"Vzz_1e21_V_per_m2": 2.6, "asymmetry": 0.03, "isotope": "67Zn", "quadrupole_coupling_size_MHz": 7.68, "highest_NQR_line_MHz": 2.3}, "Zn4": {"Vzz_1e21_V_per_m2": 4.11, "asymmetry": 0.89, "isotope": "67Zn", "quadrupole_coupling_size_MHz": 12.1, "highest_NQR_line_MHz": 3.27}, "Zn5": {"Vzz_1e21_V_per_m2": 4.99, "asymmetry": 0.9, "isotope": "67Zn", "quadrupole_coupling_size_MHz": 14.7, "highest_NQR_line_MHz": 3.96}, "Sb": {"Vzz_1e21_V_per_m2": -5.93, "asymmetry": 0.28, "Vzz_axis": "along b (towards a neighbouring O)", "isotope": "121Sb", "quadrupole_coupling_size_MHz": 77.9, "highest_NQR_line_MHz": 23.0}, "O1": {"Vzz_1e21_V_per_m2": 3.92, "asymmetry": 0.17, "isotope": "17O", "quadrupole_coupling_size_MHz": 2.43, "highest_NQR_line_MHz": 0.724}, "O2": {"Vzz_1e21_V_per_m2": -6.51, "asymmetry": 0.4, "isotope": "17O", "quadrupole_coupling_size_MHz": 4.03, "highest_NQR_line_MHz": 1.17}, "O3": {"Vzz_1e21_V_per_m2": 7.44, "asymmetry": 0.64, "isotope": "17O", "quadrupole_coupling_size_MHz": 4.6, "highest_NQR_line_MHz": 1.29}, "O4": {"Vzz_1e21_V_per_m2": 6.8, "asymmetry": 0.73, "isotope": "17O", "quadrupole_coupling_size_MHz": 4.21, "highest_NQR_line_MHz": 1.16}, "O5": {"Vzz_1e21_V_per_m2": 7.67, "asymmetry": 0.63, "isotope": "17O", "quadrupole_coupling_size_MHz": 4.75, "highest_NQR_line_MHz": 1.34}, "O6": {"Vzz_1e21_V_per_m2": 7.91, "asymmetry": 0.57, "isotope": "17O", "quadrupole_coupling_size_MHz": 4.9, "highest_NQR_line_MHz": 1.39}}}, "ground_state": {"method": "r²SCAN", "program": "dft", "energy_above_hull_meV_per_atom": 17, "magnetic_order": "none"}, "notes_on_the_results": {"notes": ["By Löwdin's projections, Sb's p orbital along the axis of Vzz holds 0.61 electrons, and the two across it 0.61 each on average. These counts move charge from anions to cations, so they compare only between sites with like neighbours, and to about 0.03 electron. In our tests an imbalance of under 0.2 electron followed the gradient poorly.", "Where the asymmetry is near 1, Vzz's sign and axis say little.", "The remaining notes are on the crystal's structure and ground state.", "The crystal lies 17 meV per atom above another structure of this formula, in space group Cmme."]}, "run_times": {"this_property": ["r²SCAN single point with electric field gradients (42 atoms, 96 k-points): 22 s on 16 vCPUs (AMD EPYC).", "r²SCAN single point (42 atoms, 96 k-points): 40 s on 16 vCPUs (Intel Xeon).", "Together these used 17 vCPU-minutes."]}}